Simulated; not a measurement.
{"formula": "Ti2NiAl", "space_group": "I4/mmm", "property": "altermagnetism and spin splitting", "method": {"name": "r²SCAN", "program": "The DFT code and BoltzTraP2 26.3.1", "known_error": "Its classing of a given order agreed with a second analysis for all 137 antiferromagnets in our tests, and r²SCAN overstated the largest splitting by 40% in the one metal that we set against photoemission (Yang et al., arXiv:2405.12575)."}, "notes": ["Those differ slightly, which adds to the error of any difference between the runs, and can by itself fail a check.", "The remaining notes are on the crystal's structure and ground state.", "r²SCAN can give a metal moments that are too large, or that the real one lacks, and can choose the wrong order."], "values": {"is_altermagnet": true, "largest_spin_moment_within_a_sphere_μB": 0.66, "wave_type": "d", "mean_splitting_in_the_top_1_eV_of_filled_states_eV": 0.07, "mean_splitting_in_the_bottom_1_eV_of_empty_states_eV": 0.12, "largest_splitting_in_those_filled_states_eV": 0.584, "largest_spin_polarisation_of_a_current_percent": null, "is_clearly_below_other_sorts_of_order": false, "best_other_order_less_best_altermagnet_meV_per_magnetic_atom": 2.5}, "structure": {"cell": {"a": 4.165, "c": 13.441}, "sites": [["Ti", "4c", 0, 0.5, 0], ["Ti", "4e", 0, 0, 0.1396], ["Ni", "4d", 0, 0.5, 0.25], ["Al", "4e", 0, 0, 0.3548]], "relaxed_in": "r²SCAN", "starting_structure": "a calculated one from the Alexandria database"}, "ground_state": {"method": "r²SCAN", "program": "dft", "energy_above_hull_meV_per_atom": 24, "magnetic_order": "antiferromagnetic"}, "notes_on_the_results": {"notes": ["In the calculated order, spins are opposed in all of the Ti1–Ti1 pairs at 2.95 Å and in none at 4.17 Å. An element's sites are numbered as they come in the structure. The real crystal's pattern can be another.", "It is an altermagnet, of d-wave type. No translation or inversion takes one spin's atoms to the other's, but a fourfold rotation does. So the two spins' bands are split, with a sign that changes across two surfaces through Γ. Of the orders that were searched, the best that isn't an altermagnet lies within 4 meV per magnetic atom of it, which is too close to rank. That compares the best order of each sort on the structure and k-points of the search's rougher runs, and so leaves out what each gains by relaxing. The two oppose about the same shares of the near pairs of spins, so a list of orders by those shares may show them as one. An order that alternates from cell to cell is no altermagnet. For each of the 3 distinct ways to double the cell, the one that is most like this order was also run, with no atom moved from this order's own relaxed structure. The lowest of those, which alternates across the (001) planes, lies within 4 meV per magnetic atom of it, which is too close to rank. The energy that is given for the best other order counts the lowest of the doubled cells too.", "The splittings leave out spin–orbit coupling, and are between each band and the same band of the other spin at its k-point. A mean splitting is over a mesh of 1,009 k-points that is skewed to keep off the planes where symmetry allows no splitting. The largest splitting found in the top 1 eV of the filled states is 0.58 eV, between −0.12 and +0.46 eV from the Fermi level, at a point near k = (0.5, 0, 0). Bands are paired in order of energy, which understates a splitting where they cross. By BoltzTraP2, at 300 K and with one relaxation time for both spins, a current is polarised by 2% at most, which is less than the k-mesh resolves. Here k is in the reciprocal axes of the conventional cell."]}, "run_times": {"this_property": ["r²SCAN single point with band energies (8 atoms, 800 k-points, bands at 504 k-points, spin-polarised): 26 s on 16 vCPUs (AMD EPYC).", "BoltzTraP2, band interpolation and Boltzmann transport for one spin (8 atoms, 7 bands, 278 irreducible k-points): 3 s on 16 vCPUs (AMD EPYC).", "r²SCAN single point (8 atoms, 576 k-points, spin-polarised): 32 s on 4 vCPUs (AMD EPYC).", "r²SCAN single point, 3 runs (16 atoms, 288 k-points, spin-polarised): 18 to 25 s each on 16 vCPUs (AMD EPYC), summing to 66 s.", "r²SCAN single point, 2 runs (16 atoms, 288 k-points, spin-polarised): 2.6 to 2.9 min each on 16 vCPUs (AMD EPYC).", "Together these used 1.9 vCPU-hours."]}}